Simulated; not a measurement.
{"formula": "RbLiBiF6", "space_group": "P-31c", "property": "magnetic ground state among collinear orders", "method": {"name": "r²SCAN", "program": "dft", "known_error": "On insulators without a U in our tests, it told rightly whether a magnet has a net moment or is an antiferromagnet in 124 of 135, missed measured ordered moments by 0.4 μB on average, and gave an order to 9 of 22 that really have none. Its competing phases and elements may have used any of our builds. Put on one zero, their energies agreed within 0.13 meV per atom in nine of ten, but about one magnetic run in fifty ended in another state."}, "notes": ["The moments are spins alone, and a site's is that within a sphere whose radius is about 0.4 of its atom's shortest bond.", "The values leave out spin–orbit coupling."], "caution": "Some of these results are doubtful; see the notes after them.", "values": {"magnetic_order": "antiferromagnetic", "kind_of_order_is_decided_in_this_method": true, "net_moment_μB_per_formula_unit": 0.0, "site_moments_μB": {"Bi": [0.14, -0.14], "F": [0.12, -0.12]}, "list_of_orders": [{"order": "the ground state's order (spins opposed in 2/3 of the F–F pairs at 2.92 Å and 1/3 at 4.01 Å)", "energy_meV_per_magnetic_atom": -1.0}, {"order": "spins opposed in 2/3 of the F–F pairs at 2.92 Å and 2/3 at 4.01 Å", "energy_meV_per_magnetic_atom": -1.0}, {"order": "spins opposed in none of the F–F pairs at 2.92 Å and all at 4.01 Å", "energy_meV_per_magnetic_atom": -0.1}, {"order": "spins opposed in none of the F–F pairs at 2.92 Å and half at 4.01 Å", "energy_meV_per_magnetic_atom": 0.0}, {"order": "parallel spins", "energy_meV_per_magnetic_atom": 0}]}, "structure": {"cell": {"a": 5.545, "c": 12.252}, "sites": [["Rb", "2b", 0, 0, 0], ["Li", "2c", "1/3", "2/3", 0.25], ["Bi", "2d", "2/3", "1/3", 0.25], ["F", "12i", 0.0116, 0.3848, 0.1543]], "relaxed_in": "r²SCAN", "starting_structure": "a calculated one from the Alexandria database"}, "ground_state": {"method": "r²SCAN", "program": "dft", "energy_above_hull_meV_per_atom": 87}, "notes_on_the_results": {"notes": ["By their coarse meshes of k-points, the list's energies can be several meV off.", "Spins are parallel out to 2.70 Å, and opposed in 2/3 of the F–F pairs at 2.92 Å and in 2/9 at 3.09 Å. Each spin is spread over several atoms or lies between them. The spin density's absolute value adds up to 1.09 μB per formula unit, and the moments within atomic spheres, without their signs, to 0.85. The state that counts as parallel spins has a net moment of 1.00 μB per formula unit.", "This is the lowest state found from 11 collinear starts. The list's distances and energies, per Bi or F atom, are from rougher runs with fewer k-points, on the structure relaxed from parallel spins. With the full k-points, and relaxed only where that promised a gain, this state lies 1.0 meV per Bi or F atom below parallel spins. Relaxing this order promised next to no gain, so its structure is the one to which the parallel start relaxed. The list leaves out the starts that lost their opposed spins, or that were compared only on other k-points.", "The ground state's band edges weren't searched for again with spin–orbit coupling, so its gap with that may be too wide.", "Where a spin is spread over several atoms, as here, the gap in r²SCAN was typically about half of HSE06's in our tests.", "By the formula's charges, its Bi has a partly filled s shell, so in the real crystal those ions may split into two valences, and have no moments. In our tests the lowest forms of BaBiO₃, SrBiO₃ and BiO₂ had two Bi sites and no moments.", "Another opposed order of its spins, which wasn't relaxed, may lie as low, and would have somewhat different moments and bands."]}}